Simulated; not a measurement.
{"formula": "Rb3Hg2Br5Cl2", "space_group": "I4/mmm", "property": "effective masses", "method": {"name": "r²SCAN+rVV10 without spin–orbit coupling or phonons, as the bare bands' conductivity masses, averaged over each edge's carriers at 300 K", "program": "The DFT code and BoltzTraP2 26.3.1"}, "notes": ["A carrier's mass is the harmonic mean over directions.", "The distance to the next band is the least at one k-point, among the states within 0.1 eV of the edge.", "Spin–orbit coupling on its heavy atoms can change the masses markedly.", "Values are capped at 50 mₑ. A heavier mass is only rough, and the interpolation's noise can make it far too light.", "Coordinates of k are in the reciprocal axes of the conventional cell."], "caution": "Some of these results are doubtful; see the notes after them.", "values": {"electron_mass_mₑ": 0.37, "electron_masses_by_direction_mₑ": {"in the ab plane": 0.26, "along c": 2.5}, "electron_density_of_states_mass_mₑ": 0.47, "effective_density_of_conduction_states_at_300_K_per_cm3": 8e+18, "conduction_bottom_at": "Γ", "distance_to_the_next_conduction_band_eV": 1.73, "hole_mass_mₑ": 0.66, "hole_masses_by_direction_mₑ": {"in the ab plane": 0.44, "along c": "over 50"}, "hole_density_of_states_mass_mₑ": 1.8, "effective_density_of_valence_states_at_300_K_per_cm3": 6.2e+19, "valence_top_at": "zone-boundary point k = (0.5, 0.5, 0.5)", "distance_to_the_next_valence_band_eV": 0.0}, "structure": {"cell": {"a": 5.535, "c": 26.81}, "sites": [["Rb", "2a", 0, 0, 0], ["Rb", "4e", 0, 0, 0.1799], ["Hg", "4e", 0, 0, 0.395], ["Br", "2b", 0, 0, 0.5], ["Br", "8g", 0, 0.5, 0.0968], ["Cl", "4e", 0, 0, 0.2989]], "relaxed_in": "r²SCAN+rVV10", "starting_structure": "a calculated one from the Alexandria database"}, "ground_state": {"method": "r²SCAN+rVV10", "program": "dft", "energy_above_hull_meV_per_atom": 55, "magnetic_order": "none"}, "notes_on_the_results": {"notes": ["Holes, whose edge lies at the zone-boundary point k = (0.5, 0.5, 0.5): 0.44 mₑ in the ab plane and 330 along c, with a harmonic mean of 0.66. Their density-of-states mass, with all bands and valleys, is 1.82 mₑ. At the edge's own wavevector, the next band lies 0.01 eV lower. Among the states within 0.1 eV of the edge, that vertical distance falls to zero.", "The gap of these bands, 0.29 eV, is well under HSE06's with spin–orbit coupling, 0.72, so a light band's mass is probably too light.", "The remaining notes are on the crystal's structure and ground state.", "In r²SCAN+rVV10, a gap as narrow as this crystal's is often half the real one, or less."], "on_the_method": {"known_error": "These bands' gap is far from HSE06's, which our tests don't cover, and a light band's mass can then be off by a factor of two or more."}}, "run_times": {"this_property": ["r²SCAN+rVV10 single point with band energies, 2 runs (12 atoms, 64 k-points): 13 s (bands at 1 k-point) and 21 s (bands at 21 k-points) on 4 vCPUs (Intel Xeon).", "r²SCAN+rVV10 single point with band energies, 5 runs (12 atoms, 64 k-points): from 19 s (bands at 119 k-points) to 76 s (bands at 320 k-points) on 16 vCPUs (Intel Xeon), summing to 3.5 min.", "BoltzTraP2, band interpolation and Boltzmann transport (12 atoms, 4 bands, 598 irreducible k-points): 7 s on 4 vCPUs (Intel Xeon).", "Together these used 58 vCPU-minutes."]}}